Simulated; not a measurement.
{"formula": "BiTiRuO6", "space_group": "P312", "property": "dielectric response", "method": {"name": "r²SCAN finite displacements for the vibrations and the Born charges, by forces and Berry phases, and HSE06 perturbation theory for the electronic permittivity, at 0 K, in its magnetic order and averaged over that order's domains", "program": "dft", "known_error": "In our tests of this method on magnetic insulators in which HSE06 gave a value, most of them with a U, the electronic permittivity was typically 5% from the measured one (12 crystals, whose mean errors reached 10%), and the static one typically 7% (15, many measured at room temperature, whose mean errors reached 21%), but no tested crystal had a moment on a 4d or 5d metal."}, "notes": ["Perturbation theory here doesn't take r²SCAN with spin, so the electronic permittivity is HSE06's, on the same structure.", "The indices and the reflectance, at normal incidence, hold well below the gap and above the vibrations, and the polarisability is by Clausius and Mossotti's relation. A single permittivity is a mean over directions, and the single index and the reflectance follow from the mean electronic permittivity. The principal indices are listed lowest first, and the birefringence is their spread.", "Tensors have x along a and y in the plane of a and b, and a Born tensor is that of the atom at its site's listed position, with a row for each direction of the field.", "The listed frequencies are harmonic, at Γ and transverse, with each degenerate set given once. Stability away from Γ wasn't calculated.", "The static permittivity is for a cell that keeps its shape, so it leaves out any part from a piezoelectric strain.", "The values leave out spin–orbit coupling.", "The remaining notes are on the crystal's structure and ground state.", "With spin–orbit coupling a gap in r²SCAN is usually too narrow, so it needn't be nearer the real one than the gap without.", "The magnetic orders were compared without spin–orbit coupling, which is strong on Ru, and can change which is lowest.", "r²SCAN can choose the wrong magnetic order, or give one to a crystal that really has none."], "caution": "Some of these results are doubtful; see the notes after them.", "values": {"static_permittivity": 55.4, "electronic_permittivity": 7.1, "ionic_permittivity": 48.3, "refractive_index": 2.67, "principal_refractive_indices": [2.567, 2.713, 2.713], "birefringence": 0.145, "reflectance_below_the_gap": 0.206, "electronic_polarisability_Å3_per_formula_unit": 18.2, "static_permittivity_tensor": [[50.8, 0, 0], [0, 50.8, 0], [0, 0, 64.4]], "electronic_permittivity_tensor": [[7.36, 0, 0], [0, 7.36, 0], [0, 0, 6.59]], "born_charges_e": [{"site": "Bi", "mean": 5.81, "tensor": [[5.16, 0, 0], [0, 5.16, 0], [0, 0, 7.11]]}, {"site": "Ti", "mean": 5.88, "tensor": [[7.33, 0, 0], [0, 7.33, 0], [0, 0, 3.0]]}, {"site": "Ru", "mean": 6.51, "tensor": [[7.27, 0, 0], [0, 7.27, 0], [0, 0, 4.99]]}, {"site": "O", "mean": -3.03, "tensor": [[-2.68, -0.37, -1.76], [-0.16, -3.91, -0.03], [-1.66, -0.4, -2.52]]}], "infrared_active_frequencies_cm-1": [70, 106, 107, 183, 222, 274, 329, 390, 423, 432, 501, 509, 600], "permittivity_that_each_adds": [5.87, 9.94, 13.1, 1.84, 0.09, 8.31, 1.19, 5.73, 0.3, 0.38, 0.16, 1.33, 0.03], "other_optical_frequencies_cm-1": [337, 652, 665], "highest_polar_longitudinal_frequency_cm-1": 716}, "structure": {"cell": {"a": 5.147, "c": 4.957}, "sites": [["Bi", "1a", 0, 0, 0], ["Ti", "1d", "1/3", "2/3", 0.5], ["Ru", "1f", "2/3", "1/3", 0.5], ["O", "6l", 0.3692, 0.0012, 0.2837]], "relaxed_in": "r²SCAN", "starting_structure": "a calculated one, made by putting other elements into a structure from the Materials Project or the Crystallography Open Database and relaxing it with the learned potential PET-OMat"}, "ground_state": {"method": "r²SCAN", "program": "dft", "energy_above_hull_meV_per_atom": 0, "magnetic_order": "antiferromagnetic"}, "notes_on_the_results": {"notes": ["Of the 48.3 that the ions add to the mean permittivity, 13.1 comes from the vibration at 107 cm⁻¹ (kinetic energy 53% Bi, 24% O and 17% Ru), 9.94 from that at 106 cm⁻¹ (42% Ti, 34% Bi and 23% O) and 8.31 from that at 274 cm⁻¹ (60% O and 35% Ti). The lowest vibration that adds 0.1 or more is at 70 cm⁻¹ (47% Ru, 26% Ti and 18% Bi), and adds 5.87. The polar vibrations' mean frequency, weighted by what each adds and taken over inverse squares, is 118 cm⁻¹.", "The lowest optical vibration's kinetic energy is 47% Ru, 26% Ti and 18% Bi, and the highest one's 100% O.", "Where the gap without exact exchange is narrow or closed, as it is here, HSE06's electronic permittivity can be far off.", "For comparison, the crystal was relaxed again and calculated wholly in PBEsol, with a U of 3.5 eV on Ru. Its volume there is 1.0% smaller. Its gap on the k-mesh is then 0.52 eV. That gives a mean electronic permittivity of 9.75 and a static one of 49.4, with the lowest vibration at 77 cm⁻¹. That relaxation, and any run in PBEsol with phonons or Berry phases, count in this record's times, but not in its values.", "The remaining notes are on the crystal's structure and ground state.", "Without a U, the gap in r²SCAN of a compound with moments on an open d shell can be several times too narrow."]}, "run_times": {"this_property": ["r²SCAN finite-difference Γ-point phonons with their ground state (18 atoms, 180 k-points, spin-polarised): 10 min on 16 vCPUs (AMD EPYC).", "r²SCAN single point with Berry-phase polarisation, 28 runs (18 atoms, 252 k-points, spin-polarised): 19 to 73 s each on 16 vCPUs, summing to 25 min.", "HSE06 single point (18 atoms, 36 k-points, spin-polarised): 41 s on 16 vCPUs (AMD EPYC).", "HSE06 DFPT permittivity and Born charges with their ground state (18 atoms, 36 k-points, further k-points of its own for the field's response, spin-polarised): 12 min on 32 vCPUs (AMD EPYC).", "PBEsol+U single point (18 atoms, 45 k-points, spin-polarised): 23 s on 4 vCPUs (AMD EPYC).", "PBEsol+U single point, 2 runs (18 atoms, spin-polarised): 19 s (192 k-points) and 27 s (180 k-points) on 16 vCPUs (AMD EPYC).", "PBEsol+U relaxation (18 atoms, 96 k-points, spin-polarised, 5 steps): 15 s on 16 vCPUs (AMD EPYC).", "PBEsol+U single point with band energies, 2 runs (18 atoms, 180 k-points, spin-polarised): 28 s (bands at 32 k-points) and 37 s (bands at 184 k-points) on 16 vCPUs (AMD EPYC).", "PBEsol+U DFPT Γ-point phonons, permittivity and Born charges with their ground state (18 atoms, 180 k-points, further k-points of its own for the field's response, spin-polarised): 6.9 min on 16 vCPUs (AMD EPYC).", "Together these used 18 vCPU-hours."]}}